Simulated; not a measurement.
{"formula": "Tl2HfBr2Cl4", "space_group": "C2/m", "property": "effective masses", "method": {"name": "r²SCAN+rVV10 without spin–orbit coupling or phonons, as the bare bands' conductivity masses, averaged over each edge's carriers at 300 K", "program": "The DFT code and BoltzTraP2 26.3.1", "known_error": "In our tests against HSE06 with spin–orbit coupling, r²SCAN's mean masses were 8% off for the electrons of 12 semiconductors and 13% off for the holes of nine, which were mostly too light."}, "notes": ["A carrier's mass is the harmonic mean over directions.", "The distance to the next band is the least at one k-point, among the states within 0.1 eV of the edge.", "Spin–orbit coupling on its heavy atoms can change the masses markedly.", "Coordinates of k are in the reciprocal axes of the conventional cell.", "The remaining notes are on the crystal's structure and ground state.", "The gap of a halide in r²SCAN+rVV10 is typically 25 to 35% too narrow, by our tests."], "structure": {"cell": {"a": 12.6, "b": 7.009, "c": 7.064, "beta": 124.54}, "sites": [["Tl", "4i", 0.2475, 0, 0.7689], ["Hf", "2a", 0, 0, 0], ["Br", "4i", 0.2508, 0, 0.2951], ["Cl", "8j", 0.0201, 0.2452, 0.7773]], "relaxed_in": "r²SCAN+rVV10", "starting_structure": "a calculated one from the Alexandria database"}, "values": {"electron_mass_mₑ": 2.0, "electron_masses_by_direction_mₑ": {"normal to the bc plane": 1.2, "along b": 2.8, "along c": 3.0}, "electron_density_of_states_mass_mₑ": 3.7, "effective_density_of_conduction_states_at_300_K_per_cm3": 1.8e+20, "conduction_bottom_at": "Γ", "distance_to_the_next_conduction_band_eV": 0.0, "hole_mass_mₑ": 1.6, "hole_masses_by_direction_mₑ": {"along b": 1.2, "at 11° from the normal to the bc plane": 1.7, "at 11° from c": 2.2}, "hole_density_of_states_mass_mₑ": 3.5, "effective_density_of_valence_states_at_300_K_per_cm3": 1.7e+20, "valence_top_at": "near k = (0.4, 0.47, −0.4)", "distance_to_the_next_valence_band_eV": 0.04}, "ground_state": {"method": "r²SCAN+rVV10", "program": "dft", "energy_above_hull_meV_per_atom": 2, "magnetic_order": "none"}, "notes_on_the_results": {"notes": ["Two bands meet at the conduction bottom, to within 5 meV."]}, "run_times": {"this_property": ["r²SCAN+rVV10 single point with band energies, 6 runs (9 atoms, 48 k-points): from 4 s (bands at 71 k-points) to 21 s (bands at 320 k-points) on 16 vCPUs, summing to 71 s.", "r²SCAN+rVV10 single point with band energies (9 atoms, 48 k-points, bands at 1 k-point): 9 s on 4 vCPUs (Intel Xeon).", "BoltzTraP2, band interpolation and Boltzmann transport (9 atoms, 7 bands, 635 irreducible k-points): 32 s on 4 vCPUs (AMD EPYC).", "Together these used 22 vCPU-minutes."]}}